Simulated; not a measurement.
{"formula": "Bi4Ti3O12", "space_group": "Cc", "property": "spin–orbit splittings at the band edges", "method": {"name": "r²SCAN with spin–orbit coupling", "program": "dft", "known_error": "In our tests on 11 semiconductors with no atom heavier than tellurium, r²SCAN's split-off energies were typically 5% under the measured ones (in Carrier and Wei, arXiv:cond-mat/0403409), while its gaps are usually too narrow, and its spin splittings have had only one test against measurement (Sakano et al., arXiv:1205.3005)."}, "notes": ["The bands, and so the gap, were made self-consistent with spin–orbit coupling, with no atom moved.", "Coordinates of k are in the reciprocal axes of the conventional cell.", "The remaining notes are on the crystal's structure and ground state.", "With spin–orbit coupling a gap in r²SCAN is usually too narrow, so it needn't be nearer the real one than the gap without."], "caution": "The crystal's structure or ground state is in some doubt; see the notes after the results.", "values": {"r²SCAN_gap_without_the_coupling_eV": 2.76, "r²SCAN_gap_with_the_coupling_eV": 2.54, "valence_top_at": "near k = (0.75, 0.25, 0)", "conduction_bottom_at": "near k = (0.33, 0, −0.04)", "valence_spin_splitting_meV": 10, "conduction_spin_splitting_meV": 80, "conduction_spin_splitting_coefficient_α_eV_Å": 0.74}, "measured": ["Measured on Bi4Ti3O12 (phase not stated): band gap 3.1 eV.", "Measured on Bi4Ti3O12 (phase not stated): band gap 2.9 eV."], "structure": {"cell": {"a": 33.182, "b": 5.397, "c": 5.457, "beta": 90.08}, "sites": [["Bi", "4a", 0, 0.2411, 0], ["Bi", "4a", 0.0768, 0.2506, 0.4926], ["Bi", "4a", 0.2231, 0.2552, 0.474], ["Bi", "4a", 0.3564, 0.2501, 0.4682], ["Ti", "4a", 0.161, 0.2487, 0.9239], ["Ti", "4a", 0.2917, 0.2468, 0.9266], ["Ti", "4a", 0.4182, 0.2478, 0.921], ["O", "4a", 0.0394, 0.4969, 0.2196], ["O", "4a", 0.0395, 0.0021, 0.7149], ["O", "4a", 0.1088, 0.2155, 0.9177], ["O", "4a", 0.1687, 0.4665, 0.6263], ["O", "4a", 0.1787, 0.0148, 0.1738], ["O", "4a", 0.234, 0.3142, 0.879], ["O", "4a", 0.2844, 0.0405, 0.6053], ["O", "4a", 0.3014, 0.4702, 0.1718], ["O", "4a", 0.3503, 0.1766, 0.8757], ["O", "4a", 0.4014, 0.4706, 0.1771], ["O", "4a", 0.4148, 0.0499, 0.6033], ["O", "4a", 0.471, 0.301, 0.9094]], "relaxed_in": "r²SCAN", "starting_structure": "a calculated one from the Materials Project"}, "ground_state": {"method": "r²SCAN", "program": "dft", "energy_above_hull_meV_per_atom": 0, "magnetic_order": "none"}, "notes_on_the_results": {"notes": ["Without the coupling, neither edge is a threefold level that lies clear of the other bands, so no split-off energy is given.", "Spins at the valence edge: the band's two branches lie 9.5 meV apart. The edge is a valley away from the k-points at which time reversal makes them meet, so it has no linear coefficient. Of such points the band comes nearest to the edge at the zone-boundary point k = (0.5, 0.5, −0.5), 56 meV lower, near which its branches part by 2αk, with α of 0.13 eV Å roughly along [0 0 1] and next to nothing across it.", "Spins at the conduction edge: the band's two branches lie 80 meV apart. The edge lies 0.079 Å⁻¹ from Γ, where time reversal makes them meet, and 21 meV lower than the band there. Near Γ they part by 2αk, with a linear coefficient α of 0.74 eV Å along [0 1 0], 0.63 roughly along [0 0 1], and next to nothing at right angles to both. The edge's offset is partly in a direction with less splitting, and parts the levels only as 0.059 Å⁻¹ would at the largest α. The spins circle round the point at right angles to k, in Rashba's pattern. Their component along any one axis makes up at most 53% of their squared length, with each direction of k weighted by its splitting squared. Rashba's pattern makes up 93% of the spins' squared length, with the same weights.", "The remaining notes are on the crystal's structure and ground state.", "The ground state's band edges weren't searched for again with spin–orbit coupling, so its gap with that may be too wide.", "Without spin–orbit coupling, a wide gap in r²SCAN of an oxide of Bi is typically within about 10% of the measured edge of absorption."]}, "run_times": {"this_property": ["r²SCAN+SOC single point with band energies (38 atoms, 25 k-points, with a search for the band edges over many further k-points): 2.1 min on 16 vCPUs (AMD EPYC)."]}}